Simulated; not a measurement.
{"formula": "MnNiSb", "space_group": "F-43m", "property": "sound speeds, the Debye temperature, and rough estimates of the thermal conductivity", "method": {"name": "Christoffel's equation for sound, starting from the crystal as relaxed in optB86b-vdW", "program": "VASP 6.6.1", "run_in": "optB86b-vdW", "by_quantity": ["Debye temperature, longitudinal speed of sound, transverse speed of sound: optB86b-vdW, from the elastic constants"], "in_general": "The elastic constants, from strained cells in the ground state's own method, give the speeds and the Debye temperature. Cahill's model gives the conductivity of a glass, and Slack's formula a rough one for the crystal, with no scattering calculated and the anharmonicity guessed from Poisson's ratio. In our test on 51 measured crystals, with r²SCAN's elastic constants, Slack's was typically off by a factor of 2.6, either way. The ground state's own program gives the stresses. Our own scripts fit the elastic constants to them, and apply the published formulas."}, "values": {"longitudinal_sound_speed_of_a_polycrystal_in_km/s": 4.91, "shear_sound_speed_of_a_polycrystal_in_km/s": 2.57, "Debye_mean_of_the_sound_speeds_in_km/s": 2.87, "highest_sound_speed_in_any_direction_in_km/s": 4.99, "lowest_sound_speed_in_any_direction_in_km/s": 2.4, "acoustic_impedance_of_a_polycrystal_in_MRayl": 38.0, "Debye_temperature_from_the_elastic_constants_in_K": 333, "least_lattice_thermal_conductivity_at_300_K_by_Cahill's_model_in_W/(m_K)": 0.78, "lattice_thermal_conductivity_at_300_K_by_Slack's_formula_in_W/(m_K)": null}, "structure": {"cell": {"a": 5.869}, "sites": [["Mn", "4a", 0, 0, 0], ["Ni", "4c", 0.25, 0.25, 0.25], ["Sb", "4b", 0.5, 0.5, 0.5]], "relaxed_in": "optB86b-vdW", "starting_structure": "a measured one from the Crystallography Open Database"}, "notes_on_the_results": {"notes": ["Sound, from the elastic constants by VASP's optB86b-vdW: in a polycrystal 4.91 km/s lengthwise and 2.57 in shear, from a bulk modulus of 118 GPa, a shear modulus of 51.0 GPa and a density of 7.74 g/cm³. Its acoustic impedance is 38.0 MRayl.", "The three waves' speeds in km/s are 4.79, 2.68 and 2.68 along a. Over all directions they range from 2.40 to 4.99.", "Debye temperature: 333 K, from a mean speed of 2.87 km/s, which is over the single crystal's directions and weights the slowest waves most.", "Cahill's model gives 0.78 W/(m K) at 300 K for the conductivity that its lattice would have as a glass, which is roughly the least that it could have.", "In optB86b-vdW it is a metal, whose electrons carry and scatter heat, so Slack's estimate is left out."]}, "run_times": {"this_calculation": ["The learned potential PET-OMat, finite-difference Hessian to precondition DFT's relaxation, 3 runs (3 atoms): 1 to 10 s each on 4 vCPUs (Intel Xeon), summing to 20 s.", "VASP, optB86b-vdW relaxation in a fixed cell for the elastic constants, 3 runs (3 atoms, 18×18×18 k-mesh, spin-polarised): from 2.8 min (1 step) to 22 min (3 steps) on 16 vCPUs (AMD EPYC), summing to 47 min.", "Together these used 12 vCPU-hours."]}}